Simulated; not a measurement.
{"material": "amorphous Ga₃₆In₃₂Zn₃₂ oxide", "nominal_atomic_percent": {"Ga": 15.38, "In": 13.68, "O": 57.26, "Zn": 13.68}, "how_its_cells_were_made": "The learned potential PET-MAD-S 1.6 cooled 6 melts of about 102 atoms (starting temperature 3100 to 3600 K) at 69 to 79 K/ps, with its pressure corrected to DFT's, to 45% of their starting temperature, and then to 300 K in a few ps. VASP, in r²SCAN+rVV10 without spin, then relaxed each glass's atoms and volume at 0 K. Springs kept the hot anions from pairing. So fast a quench leaves more disorder than a real glass has, and the composition may really crystallise or unmix.", "cells": 6, "density": {"method": "The volume that VASP's r²SCAN+rVV10 gave after the learned potential's quench.", "known_error": "It was 4% from the measured density (root mean square) in 45 oxide glasses and dense films.", "g_per_cm3": 5.81}, "thermal_conductivity": {"method": "Calculated by the harmonic theory of Allen and Feldman, in r²SCAN+rVV10 without spin, by our plane-wave PAW DFT code. That relaxed each cell's atoms again at its volume, to 0.003 eV/Å, and found its force constants by perturbation theory, at 500 eV and Γ. They were interpolated to 4×4×4 wavevectors, with the long-ranged forces of the Born charges. A mode's diffusivity sums its couplings to the others by the heat flux, and we gave that sum's delta function a Gaussian's standard deviation of 0.94 to 1 meV, which is four spacings of the lower half of the modes. The modes have Bose–Einstein statistics, and the structure is frozen at every temperature. Anharmonicity, the long free paths of sound waves, any electrons' heat and a film's interfaces are left out.", "known_error": "It usually reads low, and it failed its check on films. For about 55 bulk oxide glasses at room temperature, it gave a median 0.8 of the measured value, and 0.65 to 1.1 for eight in ten. About a quarter of those were measured as diffusivities, which we multiplied by our own heat capacities. For 19 oxide and nitride films the median was 0.8 too, but that range was 0.5 to 1.6, and it predicted the changes between one laboratory's films no better than assuming none. In–Zn and In–Ga–Zn oxides read 0.45 to 0.75, and no oxide of Hf or Zr could be checked. Other temperatures are nearly unchecked, and the cold values can be much lower still, as Si₃N₄'s was at 100 K.", "numerical_tests": "In tests on three to fourteen oxide cells each, other k-points, a higher cutoff or HSE06 moved the value at 300 K by under 2%. Twice the atoms moved Al₂O₃'s by 2%, and SiO₂'s by −1 ± 8%. VASP's force constants, with our own sum, agreed within 3% in two cells.", "at_300_k_w_per_m_k": 0.77, "its_standard_error_over_the_cells": 0.02, "by_cell_at_300_k_w_per_m_k": {"1": 0.778, "2": 0.829, "3": 0.795, "4": 0.711, "5": 0.76, "6": 0.75}, "thermal_diffusivity_at_300_k_mm2_per_s": 0.304, "by_temperature_w_per_m_k": {"100 K": 0.448, "150 K": 0.581, "200 K": 0.669, "250 K": 0.729, "300 K": 0.77, "400 K": 0.82, "500 K": 0.847, "600 K": 0.863}}, "minimum_thermal_conductivity": {"method": "Cahill and Pohl's formula, for comparison, with the speeds of sound from Voigt's averages of VASP's r²SCAN+rVV10 elastic constants. For those a learned potential proposed how the ions follow a strain.", "known_error": "For about 75 oxides and nitrides, the value at 300 K was a median 1.0 times the measured one, and 0.7 to 1.6 for eight in ten. Such cells' Young's moduli average about a fifth under the measured ones, so the speeds are probably a tenth low.", "longitudinal_and_transverse_speeds_km_per_s": [4.98, 2.57], "at_300_k_w_per_m_k": 0.93, "at_high_temperature_w_per_m_k": 1.0}, "thermodynamics": {"method": "Our harmonic sums over the same r²SCAN+rVV10 modes of our DFT code, at constant volume.", "known_error": "They weren't checked against measurements. They leave out anharmonicity, expansion, the glass transition and the configurational entropy.", "heat_capacity_j_per_g_k": {"100 K": 0.199, "150 K": 0.286, "200 K": 0.352, "250 K": 0.401, "300 K": 0.436, "400 K": 0.481, "500 K": 0.506, "600 K": 0.521}, "vibrational_entropy_at_300_k_j_per_k_and_mole_of_atoms": 21.8, "zero_point_energy_mev_per_atom": 63.2}, "vibrations": {"method": "Our sums over the same harmonic r²SCAN+rVV10 modes and Allen–Feldman diffusivities of our DFT code, with the cells pooled. A participation ratio is 1 where all atoms share a mode's energy equally.", "known_error": "They weren't checked against measurements. In four cells of various glasses, VASP's wavenumbers agreed within about 5 cm⁻¹ (root mean square). So small a cell describes the lowest band poorly, and overstates a localised mode's participation ratio.", "columns": ["per cent of the modes", "their mean diffusivity in mm²/s", "per cent of the conductivity at 300 K", "their mean participation ratio at Γ", "per cent of the infrared intensity at Γ, by the Born charges of every cell"], "by_wavenumber_per_cm": {"0 to 50": [1.8, 0.838, 6.5, 0.19, 0.3], "50 to 100": [9.5, 0.458, 18.2, 0.29, 1.3], "100 to 150": [12.3, 0.397, 20.0, 0.34, 2.0], "150 to 200": [10.1, 0.363, 14.6, 0.38, 3.3], "200 to 250": [8.6, 0.298, 9.8, 0.4, 4.8], "250 to 300": [7.7, 0.225, 6.3, 0.38, 6.1], "300 to 350": [6.6, 0.19, 4.4, 0.3, 9.3], "350 to 400": [5.6, 0.199, 3.6, 0.25, 12.5], "400 to 450": [5.6, 0.219, 3.7, 0.23, 14.4], "450 to 500": [5.7, 0.219, 3.5, 0.22, 13.4], "500 to 550": [5.8, 0.218, 3.3, 0.23, 10.5], "550 to 600": [5.8, 0.197, 2.7, 0.21, 6.9], "600 to 650": [5.4, 0.17, 1.9, 0.17, 6.1], "650 to 700": [4.4, 0.124, 1.0, 0.13, 4.1], "700 to 750": [3.0, 0.084, 0.4, 0.07, 3.1], "750 to 800": [1.5, 0.035, 0.1, 0.04, 1.6], "800 to 850": [0.4, 0.024, 0.0, 0.02, 0.3], "850 to 900": [0.2, 0.006, 0.0, 0.03, 0.1]}}, "dielectric_response": {"method": "Perturbation theory in r²SCAN+rVV10 by our DFT code, on a shifted 2×2×2 mesh, with the ions' part from the harmonic modes at Γ. One soft mode can dominate that part in a cell, so these are medians over every cell.", "known_error": "These weren't themselves checked against measurements. In 356 oxide cells both constants were a median 2% above those of a method in VASP, whose static constant erred by about 25% against measured oxides. That one was 1.6 to 1.8 times too high for five of nine films with much La or Zr, and only 0.4 to 0.6 of the four highest measured constants, those of Nb₂O₅, SrTa₂O₆, LaLuO₃ and a bismuth borate.", "electronic_dielectric_constant": 4.02, "static_dielectric_constant": 14.2, "mean_born_charges_e": {"Ga": 2.89, "In": 3.16, "O": -2.04, "Zn": 2.11}}, "run_times": ["r²SCAN+rVV10 relaxation, perturbation theory with a field and Allen–Feldman sums in our DFT code, 6 runs (98 to 103 atoms): 509 to 762 s each on 16 vCPUs (AMD EPYC)."]}